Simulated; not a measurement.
{"molecule": "MoF6", "what": "The cross section and rate for the ionisation of molybdenum hexafluoride by electrons, with its polarisability, in the gas", "formula": "F6Mo", "about": "Each species is calculated as one molecule in vacuum, in its lowest form found. Molecules are chosen to fill series, and some have never been made.", "series": ["The ions of MF6, in the gas", "The ions of MoF5X, in the gas", "The ions of MoX6, in the gas", "The ions of MoH₆₋ₙFₙ, in the gas", "The ions of MoMe₆₋ₙFₙ, in the gas", "The ions of MoFₙ, in the gas", "The ions of MoF₆₋ₙClₙ, in the gas"], "method": {"structure": "The lowest form found of the neutral, a singlet, from starts that the learned potential OrbMol-v2 proposed. It was relaxed in ωB97X-D3(BJ), in PySCF.", "cross_section": "The binary-encounter-Bethe (BEB) model of Kim and Rudd (Phys. Rev. A 50, 3954), a formula with no fitted constant, on the binding and kinetic energies of Hartree–Fock orbitals from PySCF 2.15.1. Those are in def2-TZVP. The level with the largest share (81%) of the orbital that ωB97X-D3(BJ)'s ion lacks is moved to ωB97M-V's vertical ionisation energy, as is any that lies above that, and the others keep Hartree–Fock's energies, which are often too deep. The rates depend strongly on those levels, so they're rougher than the peak. It's the total over all the ions that a collision gives, but leaves out excitation followed by autoionisation. Orbitals of like energies are listed together. Atoms beyond Ne have that basis uncontracted, and SBKJC core potentials, after Huo and Kim (Chem. Phys. Lett. 319, 576). Ionisation from those cores is left out.", "on_G₀W₀'s_levels": "The same sum, on ωB97X-D3(BJ)'s orbitals in that basis, with their binding energies from PySCF's G₀W₀ (density-fitted, by analytic continuation), and with no level moved. Each estimates a band of the photoelectron spectrum, without spin–orbit coupling, though beyond about 20 eV a real band often breaks up into satellites. Levels that DFT puts deeper than 40 eV only keep DFT's energies, and are marked so. A level's make-up is Löwdin's, in the free atoms' orbitals.", "dipole_and_polarisability": "ωB97M-V without its VV10 term, in PySCF, with all electrons in x2c-TZVPPall and diffuse functions. The polarisability is the electronic part alone, from the dipole in small static fields."}, "checks_against_measurements": ["On 1 measured peak cross section of a transition metal's compound, BEB on Hartree–Fock's levels is off by 0.30 Å² (2.0%), but that is too few to judge. BEB on G₀W₀'s levels is off by 9.7%.", "The rates, and the cross sections away from the peak, aren't checked.", "On 23 measured first photoelectron bands of transition metals' compounds (mostly closed shells), G₀W₀ is off by a mean of 0.25 eV (2.6%) and at most 0.7 eV, which passes the limit of 5% that was set beforehand. Their deeper levels aren't checked.", "On 16 measured polarisabilities (of hydrides, halides, three metallocenes and OsO4), ωB97M-V is off by a mean of 0.31 Å³ (3.6%), which passes the limit of 6% that was set beforehand, as do its trends. It had no case like this one, so this counts as unchecked."], "doubts": ["Some of these results are doubtful; see the notes after them."], "vertical_ionisation_energy_eV": {"ωB97M-V": 15.48, "PBE0-D3(BJ)": 14.97, "r²SCAN-D4": 14.32, "B2GP-PLYP-D3(BJ)": 15.65, "CCSD(T)": 15.49}, "Hartree–Fock_orbitals_[binding_eV,kinetic_eV,electrons]": [[18.4, 90.9, 6, "moved to the ionisation energy"], [19.1, 87.6, 12], [19.9, 82.2, 6], [21.2, 81.7, 2], [22.0, 69.2, 6], [23.2, 78.8, 4], [43.8, 109.7, 6], [45.1, 104.0, 6], [60.8, 51.7, 6], [92.5, 33.8, 2], [717.5, 1013.4, 12]], "BEB_cross_section_Å²": {"20 eV": 0.42, "30 eV": 2.89, "50 eV": 6.05, "70 eV": 7.59, "100 eV": 8.52, "200 eV": 8.26, "500 eV": 5.68, "1000 eV": 3.68}, "its_peak": {"eV": 130, "Å²": 8.71}, "BEB_rate_coefficient_for_Maxwellian_electrons_m³_per_s": {"kT = 2 eV": {"value": 8e-18, "with_the_methods'_highest_and_lowest_ionisation_energies": [7.4e-18, 1.4e-17]}, "kT = 3 eV": {"value": 1.8e-16, "with_the_methods'_highest_and_lowest_ionisation_energies": [1.7e-16, 2.4e-16]}, "kT = 5 eV": {"value": 2.7e-15, "with_the_methods'_highest_and_lowest_ionisation_energies": [2.6e-15, 3.2e-15]}, "kT = 10 eV": {"value": 2.7e-14, "with_the_methods'_highest_and_lowest_ionisation_energies": [2.7e-14, 3e-14]}}, "on_G₀W₀'s_levels": {"G₀W₀_levels_[binding_eV,kinetic_eV,electrons,make-up]": [[15.5, 93.6, 6, "100% F 2p"], [16.2, 89.6, 12, "99% F 2p"], [16.9, 83.7, 6, "97% F 2p"], [18.0, 83.5, 2, "94% F 2p"], [18.8, 66.8, 6, "68% F 2p, 32% Mo 4d"], [19.7, 80.2, 4, "70% F 2p, 21% Mo 4d"], [37.0, 111.6, 6, "96% F 2s"], [38.0, 105.0, 6, "84% F 2s"], [53.0, 50.9, 6, "94% Mo 4p", "DFT's"], [80.1, 33.6, 2, "97% Mo 4s", "DFT's"], [675.5, 1012.9, 12, "100% F 1s", "DFT's"]], "BEB_cross_section_Å²": {"20 eV": 1.15, "30 eV": 4.44, "50 eV": 8.1, "70 eV": 9.78, "100 eV": 10.7, "200 eV": 10.0, "500 eV": 6.76, "1000 eV": 4.34}, "its_peak": {"eV": 120, "Å²": 10.8}, "BEB_rate_coefficient_for_Maxwellian_electrons_m³_per_s": {"kT = 2 eV": 1.8e-17, "kT = 3 eV": 3.7e-16, "kT = 5 eV": 4.8e-15, "kT = 10 eV": 4.1e-14}, "agreement": "Its first level, at 15.46 eV, is within 1% of ωB97M-V's vertical ionisation energy. Its peak is 24% above that on Hartree–Fock's levels, and its rate at kT = 3 eV is 106% above theirs."}, "in_ωB97M-V": {"dipole_moment_D": 0.0, "mean_polarisability_Å³": 7.18}, "atoms_in_ωB97X-D3(BJ)_Å": "Mo 0.000 0.000 0.000; F -1.235 -1.276 -0.384; F 1.203 -0.845 -1.068; F 1.235 1.276 0.383; F -1.204 0.845 1.067; F 0.571 -0.980 1.419; F -0.572 0.979 -1.420", "notes_on_the_results": {"doubts": ["In the reference determinant of B2GP-PLYP-D3(BJ), MoF6⁺ at the neutral's structure is a mixture of spins (⟨S²⟩ is 0.90, against 0.75 for a pure doublet), which makes B2GP-PLYP-D3(BJ) less sure."]}, "run_times": ["ωB97X-D3(BJ) relaxations of a neutral species, with its vibrations, and its single points in four functionals and with spin–orbit coupling, and its ions at that structure, its Hartree–Fock orbitals and its dipole in small fields, in PySCF (7 atoms): 688 s on 8 vCPUs (Intel Xeon).", "ωB97X-D3(BJ) single points of a neutral and its cation, with the neutral's Hartree–Fock orbitals and G0W0 levels, in PySCF (7 atoms): 97 s on 4 vCPUs (Intel Xeon)."]}